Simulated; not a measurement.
{"formula": "Ga7AlAs8", "space_group": "F-43m", "property": "point defect", "of": {"defect": "Mg on Ga's site", "site": ["Ga", "24g", 0.0002, 0.25, 0.25]}, "method": {"name": "HSE06 supercell at one k-point, with the atoms relaxed from where r²SCAN left them after a search in PBEsol, and corrected for its size, with r²SCAN's changes of energy in a larger supercell of 128 atoms", "program": "VASP 6.6.1, with our DFT code for the band gap and the permittivities, and pydefect 0.10.1 for the correction", "known_error": "Only two deep acceptors' levels were checked, which were 0.06 and 0.13 eV deeper than measured; those tests had no larger supercell and no relaxation in the hybrid."}, "notes": ["Only the nearest neighbours are listed, so longer bonds may be left out. An element's sites are numbered in the order in which the structure lists them.", "A shallow level's depth isn't the hybrid's own, since the model takes its mass and permittivity from the study in r²SCAN."], "caution": "Some of these results are doubtful; see the notes after them.", "structure": {"cell": {"a": 11.337}, "sites": [["Ga", "4a", 0, 0, 0], ["Ga", "24g", 0.0002, 0.25, 0.25], ["Al", "4b", 0.5, 0.5, 0.5], ["As", "16e", 0.3751, 0.3751, 0.3751], ["As", "16e", 0.875, 0.875, 0.875]], "relaxed_in": "r²SCAN", "starting_structure": "an ordered model of a disordered alloy, made by putting other elements into a structure from the Materials Project or the Crystallography Open Database and relaxing it with the learned potential PET-OMat"}, "values": {"host_band_gap_eV": 1.46, "stable_charges": [0, -1], "transition_levels": [{"charges": "0/-1", "above_valence_band_eV": 0.04, "below_conduction_band_eV": 1.43, "kind": "shallow acceptor"}]}, "ground_state": {"method": "r²SCAN", "program": "our DFT code", "energy_above_hull_meV_per_atom": 1, "magnetic_order": "none"}, "notes_on_the_results": {"notes": ["Charges from +1 to −1 were calculated, in a supercell of 64 atoms whose images lie 11.3 Å apart. There, at one mean-value k-point, away from Γ, VASP relaxed 15 defect structures with PBEsol, and then, with r²SCAN, the best at each charge that the defect held. A relaxation stops, often at its first step in the second functional, once it is predicted to gain under 4 meV more in the first or 8 meV in the second, and that gain is counted. One that runs out of steps may have up to 50 meV left. The size correction (after Kumagai and Oba) uses a static permittivity of 13.1. Each of two sites of Ga had its own search through the charges. The numbers here are for the site Ga2, on which the defect costs least in r²SCAN, to within 0.05 eV, at a charge of −1.", "VASP then relaxed the perfect cell and two of the defect's structures in HSE06, on the same lattice. The perfect cell's atoms hardly moved. The valence-band top is the perfect cell's highest level, moved by r²SCAN's step from its k-point to the true top, and the gap of 1.5 eV is HSE06's by our DFT code.", "With r²SCAN, VASP also relaxed the states that are stable or nearly so in a larger supercell, of 128 atoms whose images lie 16.0 Å apart, and corrected them likewise. That changed their energies by +0.02 eV at −1. HSE06 wasn't run in that cell, and its energies at those charges are given the same changes.", "As the Fermi level rises through the gap, the defect's charge goes from 0 to −1. (0/−1) is shallow: no deeper state of its hole was found, and a hydrogen-like model with a calculated band mass of 0.45 free-electron masses binds it by roughly 0.036 eV. No positive state was found to be stable in the gap.", "Counting from the valence-band top, the study from r²SCAN's energies, in the same gap, has (0/−1) shallow, about 0.036 eV from the valence-band top by a hydrogen-like model.", "At a charge of −1, it has 4 As at 2.53 Å, where Ga had 4 As at 2.46 Å.", "In HSE06 some of the charge is in a band at a charge of 0, so that state is left out.", "The defect's own relaxation in HSE06 gained 0.00 eV at −1.", "The levels on the other site are only for information, and are from r²SCAN's energies in the first supercell, counted from HSE06's valence-band top. On Ga1 it costs 0.03 eV more in mid-gap, and has (0/−1) shallow, about 0.036 eV from the valence-band top by a hydrogen-like model.", "These further numbers aren't settled. A state at a charge of 0 isn't counted, since some of the charge is in a band. If it is counted, then by HSE06's own states, at 0 and −1, (0/−1) lies 0.10 eV above the valence-band top. The energy of so spread a hole depends on the cell. At its one k-point, the perfect crystal's highest filled level lies 0.19 eV below the valence-band top, and the hole gains up to 0.09 eV by exchange with itself.", "The remaining notes are on the crystal's structure and ground state.", "At its size, the gap in r²SCAN is typically 20 to 40% too narrow, by our tests, and can be under half the real one."]}, "run_times": {"this_property": ["Our DFT code, r²SCAN single point (16 atoms, 3×3×3 k-mesh): 10 s on 4 vCPUs (AMD EPYC).", "Our DFT code, HSE06 single point (16 atoms, 4×4×4 k-mesh): 46 s on 16 vCPUs (AMD EPYC).", "Our DFT code, r²SCAN single point with band energies (16 atoms, 4×4×4 k-mesh, bands at 4 k-points): 15 s on 4 vCPUs (AMD EPYC).", "Our DFT code, r²SCAN DFPT Γ-point phonons, permittivity and Born charges with their ground state (16 atoms, 4×4×4 k-mesh, 7×7×7 k-mesh for the density and further k-points of its own for the field's response): 89 s on 16 vCPUs (AMD EPYC).", "pydefect, finite-size charge corrections, 15 runs: 2 to 3 s each on 4 vCPUs (AMD EPYC), summing to 33 s.", "Its runs, timed or not, include those on the perfect crystal, and the semilocal search for the defect's structures."]}}